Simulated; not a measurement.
{"formula": "TiNbMnCo", "space_group": "P4mm", "property": "magnetic ground state among collinear orders", "method": {"name": "r²SCAN", "program": "dft", "known_error": "On metals of V to Ni other than oxides and halides in our tests, it told rightly whether a magnet has a net moment or is an antiferromagnet in 82 of 96, made strong magnets' net moments 14% too large on average, and gave moments to 13 of 22 that have no magnetic order. Its competing phases and elements may have used any of our builds. Put on one zero, their energies agreed within 0.13 meV per atom in nine of ten, but about one magnetic run in fifty ended in another state."}, "notes": ["The moments are spins alone, and a site's is that within a sphere whose radius is about 0.4 of its atom's shortest bond.", "The polarisation is averaged over about 0.1 eV.", "Moments that are too large can reverse the polarisation's sign, as they do in iron.", "r²SCAN puts the magnetic metals Cr, Fe and Co too low in energy beside many of their compounds, so one that has been made can seem unstable, most of all where that element is among its competing phases.", "In our tests r²SCAN made most magnetic metals' net moments too large, a few by over half. A weak moment can be several times too large, and even a large one may not be real."], "caution": "Some of these results are doubtful; see the notes after them.", "structure": {"cell": {"a": 3.03, "c": 5.995}, "sites": [["Ti", "1a", 0, 0, 0], ["Nb", "1a", 0, 0, 0.4903], ["Mn", "1b", 0.5, 0.5, 0.2445], ["Co", "1b", 0.5, 0.5, 0.7528]], "relaxed_in": "r²SCAN", "starting_structure": "a calculated one from the Alexandria database"}, "values": {"magnetic_order": "ferromagnetic", "kind_of_order_is_decided_in_this_method": true, "net_moment_μB_per_formula_unit": 1.04, "magnetisation_T": 0.22, "site_moments_μB": {"Ti": -0.03, "Nb": 0.05, "Mn": -0.21, "Co": 1.41}, "spin_polarisation_at_fermi_level_percent": 66, "list_of_orders": [{"order": "parallel spins", "energy_meV_per_magnetic_atom": 0}, {"order": "spins opposed in none of the Co–Co pairs at 3.03 Å and all at 6.00 Å", "energy_meV_per_magnetic_atom": 34}, {"order": "spins opposed in half of the Co–Co pairs at 3.03 Å and none at 6.00 Å", "energy_meV_per_magnetic_atom": 54}, {"order": "spins opposed in half of the Co–Co pairs at 3.03 Å and all at 6.00 Å", "energy_meV_per_magnetic_atom": 83}, {"order": "spins opposed in all of the Co–Co pairs at 3.03 Å and none at 6.00 Å", "energy_meV_per_magnetic_atom": 86}]}, "ground_state": {"method": "r²SCAN", "program": "dft", "energy_above_hull_meV_per_atom": 70}, "notes_on_the_results": {"notes": ["By their coarse meshes of k-points, the list's energies can be several meV off.", "This is the lowest state found from 18 collinear starts. The list's distances and energies, per Co, are from rougher runs with fewer k-points, on the structure relaxed from parallel spins. With the two compared states relaxed and with the full k-points, the best other state lies 33 meV per Co higher. The list leaves out further states, from +109 up."]}}